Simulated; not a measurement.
{"formula": "La4P3F", "space_group": "Cmmm", "property": "Bader charges", "method": {"name": "r²SCAN+rVV10, with Bader's analysis of the density", "program": "our DFT code", "known_error": "In our tests on over 100 crystals, our DFT code's and VASP's mean charges of an element differed by 0.01 e in the median, and by about 0.3 e at most, in perchlorates, where our DFT code's match a calculation with all the electrons."}, "notes": ["A Bader charge is not an oxidation state: in a salt it's usually smaller, and in an alloy it also counts how the atoms share the space.", "Our own script averages the atoms' charges, and gives any maximum of the density on a bond between two like atoms of a non-metal or metalloid to those atoms.", "Electrons between the atoms, as in an electride, count as an atom's unless the density has a maximum there."], "structure": {"cell": {"a": 8.309, "b": 11.709, "c": 4.192}, "sites": [["La", "4g", 0.2546, 0, 0], ["La", "4j", 0, 0.2477, 0.5], ["P", "2c", 0.5, 0, 0.5], ["P", "4e", 0.25, 0.25, 0], ["F", "2d", 0, 0, 0.5]], "relaxed_in": "r²SCAN+rVV10", "starting_structure": "a calculated one from the Alexandria database"}, "values": {"mean_charges_e": {"La": 1.59, "P": -1.82, "F": -0.9}, "mean_basin_volumes_Å3": {"La": 23.5, "P": 31.1, "F": 16.6}}, "ground_state": {"method": "r²SCAN+rVV10", "program": "our DFT code", "energy_above_hull_meV_per_atom": 44, "magnetic_order": "none"}, "run_times": {"this_property": ["Our DFT code, r²SCAN+rVV10 single point with Bader charges (8 atoms, 432 k-points): 26 s on 4 vCPUs (AMD EPYC)."]}}